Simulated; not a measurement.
{"formula": "AcCrUO6", "space_group": "P-31c", "property": "altermagnetism and spin splitting", "method": {"name": "r²SCAN+U (U = 1 eV on Cr and 1 eV on uranium)", "program": "dft", "known_error": "Its classing of a given order agreed with a second analysis for all 137 antiferromagnets in our tests, so it is as sure as the calculated order and structure."}, "notes": ["These values belong to the calculated collinear order, which may well not be the real one, and another order would have others.", "The values leave out spin–orbit coupling.", "The remaining notes are on the crystal's structure and ground state.", "In our tests on oxides, the gap in r²SCAN with a U missed measured ones by 0.5 eV on average, and was about as often too wide as too narrow.", "With spin–orbit coupling a gap in r²SCAN+U is usually too narrow, so it needn't be nearer the real one than the gap without.", "r²SCAN+U can choose the wrong magnetic order, or give one to a crystal that really has none."], "caution": "The crystal's structure or ground state is in some doubt; see the notes after the results.", "structure": {"cell": {"a": 5.394, "c": 10.774}, "sites": [["Cr", "2c", "1/3", "2/3", 0.25], ["Ac", "2b", 0, 0, 0], ["U", "2d", "2/3", "1/3", 0.25], ["O", "12i", 0.0116, 0.3738, 0.1466]], "relaxed_in": "r²SCAN+U (U = 1 eV on Cr and 1 eV on uranium)", "starting_structure": "a calculated one from the Alexandria database"}, "values": {"is_altermagnet": false, "largest_spin_moment_within_a_sphere_μB": 2.41}, "ground_state": {"method": "r²SCAN+U", "program": "dft", "energy_above_hull_meV_per_atom": 8, "magnetic_order": "antiferromagnetic", "kind_of_order_is_decided_in_this_method": false}, "notes_on_the_results": {"notes": ["In the calculated order, spins are parallel out to 5.39 Å, and opposed in all of the Cr–Cr pairs at 6.22 Å and in all at 8.23 Å. The real crystal's pattern can be another.", "It isn't an altermagnet, since an inversion takes one spin's atoms to the other's, which makes the two spins' bands the same at every k-point. None of the orders that were searched is one.", "The remaining notes are on the crystal's structure and ground state.", "The magnetic order is undecided, since the lowest states are too close to rank with confidence.", "The gap depends on the order: in r²SCAN+U and on the same k-points, another state, with a net moment of 3.0 μB per formula unit, has a gap that is 0.21 eV narrower."]}}